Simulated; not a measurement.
{"formula": "Ca5Cu", "space_group": "P4/mmm", "property": "Bader charges", "method": {"name": "r²SCAN, with Bader's analysis of the density", "program": "our DFT code", "known_error": "In our tests on over 100 crystals, our DFT code's and VASP's mean charges of an element differed by 0.01 e in the median, and by about 0.3 e at most, in perchlorates, where our DFT code's match a calculation with all the electrons."}, "notes": ["Sites are numbered by element in the order of the structure's list, and are given only where an element's atoms differ by 0.05 e or more.", "A Bader charge is not an oxidation state: in a salt it's usually smaller, and in an alloy it also counts how the atoms share the space.", "Our own script averages the atoms' charges, and gives any maximum of the density on a bond between two like atoms of a non-metal or metalloid to those atoms.", "Electrons between the atoms, as in an electride, count as an atom's unless the density has a maximum there."], "caution": "The crystal's structure or ground state is in some doubt; see the notes after the results.", "structure": {"cell": {"a": 3.718, "c": 15.406}, "sites": [["Ca", "1a", 0, 0, 0], ["Ca", "2g", 0, 0, 0.3906], ["Ca", "2h", 0.5, 0.5, 0.1939], ["Cu", "1d", 0.5, 0.5, 0.5]], "relaxed_in": "r²SCAN", "starting_structure": "a calculated one from the Alexandria database"}, "values": {"mean_charges_e": {"Ca": 0.43, "Cu": -1.96}, "charges_of_unlike_sites_e": {"Ca1": 0.6, "Ca2": 1.14, "Ca3": -0.36}, "mean_basin_volumes_Å3": {"Ca": 33.4, "Cu": 42.5}, "electrons_outside_the_atoms_per_formula_unit": 0.21}, "ground_state": {"method": "r²SCAN", "program": "our DFT code", "energy_above_hull_meV_per_atom": 56, "magnetic_order": "none", "kind_of_order_is_decided_in_this_method": false}, "notes_on_the_results": {"notes": ["The density has maxima away from the nuclei, whose 0.21 electrons per formula unit belong to no atom.", "The remaining notes are on the crystal's structure and ground state.", "Another structure of this formula, one from Alexandria in space group Pmma, lies 7 meV per atom below the crystal.", "The magnetic order is undecided, since the lowest states are too close to rank with confidence."]}, "run_times": {"this_property": ["Our DFT code, r²SCAN single point with Bader charges (6 atoms, 400 k-points): 16 s on 4 vCPUs (Intel Xeon)."]}}